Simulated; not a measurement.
{"formula": "Al4GeS7", "space_group": "Pmn2_1", "property": "Seebeck coefficient against doping and temperature", "of": {"carriers": "electrons"}, "method": {"name": "Boltzmann equation at a constant relaxation time, on r²SCAN's bands with spin–orbit coupling", "program": "The DFT code and BoltzTraP2 26.3.1", "known_error": "In our only tests with gaps over 1 eV in r²SCAN, on three oxides and TiCoSb, whose gaps reach 2.2 eV, it fell short of all 14 measured coefficients, typically by a third. Our checks add no k-points between the lines that a note describes, so a value can occasionally be off by several times what they show, above all where many bands cross near an edge, as in a supercell."}, "notes": ["Each mass is that of one parabolic band with as many electrons and the same conductivity or Seebeck coefficient.", "The values without an axis are for grains of all orientations side by side.", "While one sign of carrier conducts, the coefficient depends on how the relaxation time changes with energy, and not on its length. The second set of values has scattering in proportion to the density of states, which in doped crystals missed measurements by more, nearly always falling short, and sometimes had the wrong sign.", "The highest power factor is sought among the dopings of 10¹⁷ to 10²¹ per cm³ that give the coefficient the carriers' own sign, and leave the Fermi level within 0.5 eV of the gap.", "Doping only moves the Fermi level in the static crystal's bands, which is crude at 10²¹ per cm³. Phonon drag and polarons are left out, and whether the crystal can be so doped or so heated isn't calculated.", "The remaining notes are on the crystal's structure and ground state.", "The gap in r²SCAN is typically 20 to 30% too narrow, by our tests."], "values": {"net_doping_per_cm3": [1e+18, 1e+19, 1e+20, 1e+21], "seebeck_coefficient_microvolt_per_K": {"300 K": [-567, -371, -194, -75], "600 K": [-689, -492, -298, -124], "900 K": [-741, -543, -346, -156]}, "seebeck_coefficient_with_scattering_by_density_of_states_microvolt_per_K": {"300 K": [-479, -282, -101, 14], "600 K": [-597, -399, -205, -44], "900 K": [-664, -466, -270, -91]}, "seebeck_coefficient_by_axis_microvolt_per_K": {"a": {"300 K": [-569, -373, -196, -71], "600 K": [-689, -491, -297, -123], "900 K": [-741, -543, -346, -157]}, "b": {"300 K": [-566, -370, -194, -79], "600 K": [-690, -492, -298, -124], "900 K": [-740, -542, -344, -153]}, "c": {"300 K": [-567, -372, -194, -69], "600 K": [-688, -490, -296, -123], "900 K": [-745, -546, -350, -163]}}, "conductivity_over_relaxation_time_1e18_per_ohm_m_s": {"300 K": [0.027, 0.27, 2.4, 13], "600 K": [0.015, 0.15, 1.4, 9.9], "900 K": [0.0097, 0.097, 0.95, 7.6]}, "conductivity_over_relaxation_time_by_axis_1e18_per_ohm_m_s": {"a": {"300 K": [0.019, 0.19, 1.7, 9.3], "600 K": [0.01, 0.1, 0.96, 6.8], "900 K": [0.0067, 0.067, 0.65, 5.3]}, "b": {"300 K": [0.045, 0.45, 4.0, 22], "600 K": [0.024, 0.24, 2.3, 17], "900 K": [0.016, 0.16, 1.6, 13]}, "c": {"300 K": [0.017, 0.17, 1.5, 8.4], "600 K": [0.0093, 0.093, 0.88, 6.2], "900 K": [0.0062, 0.062, 0.6, 4.9]}}, "fermi_level_above_the_conduction_band_bottom_eV": {"300 K": [-0.1, -0.04, 0.03, 0.12], "600 K": [-0.29, -0.17, -0.05, 0.09], "900 K": [-0.51, -0.33, -0.15, 0.05]}, "conductivity_mass_in_electron_masses": {"300 K": [1.0, 1.0, 1.2, 2.1], "600 K": [1.9, 1.9, 2.0, 2.8], "900 K": [2.9, 2.9, 3.0, 3.7]}, "seebeck_mass_in_electron_masses": {"300 K": [1.8, 1.8, 2.0, 2.6], "600 K": [2.3, 2.3, 2.3, 2.3], "900 K": [2.3, 2.3, 2.3, 2.2]}, "highest_power_factor_over_relaxation_time_1e10_W_per_m_K2_s": {"300 K": 10, "600 K": 17, "900 K": 19}, "doping_at_that_power_factor_per_cm3": {"300 K": 3e+20, "600 K": 5e+20, "900 K": 7e+20}, "seebeck_coefficient_at_that_power_factor_microvolt_per_K": {"300 K": -136, "600 K": -178, "900 K": -190}, "gap_of_these_bands_eV": 3.02}, "structure": {"cell": {"a": 15.062, "b": 6.283, "c": 6.061}, "sites": [["Al", "4b", 0.1219, 0.1763, 0], ["Al", "4b", 0.2497, 0.3281, 0.4698], ["Ge", "2a", 0, 0.6766, 0.6667], ["S", "2a", 0, 0.324, 0.8476], ["S", "4b", 0.1165, 0.825, 0.9052], ["S", "4b", 0.1253, 0.1848, 0.3623], ["S", "4b", 0.2456, 0.3288, 0.8528]], "relaxed_in": "r²SCAN", "starting_structure": "a calculated one from the Alexandria database"}, "ground_state": {"method": "r²SCAN", "program": "dft", "energy_above_hull_meV_per_atom": 56, "magnetic_order": "none"}, "notes_on_the_results": {"notes": ["The bands have a gap of 3.02 eV, against a gap of 3.03 eV without spin–orbit coupling.", "The sums count the calculated bands' states within 1.2 eV of the band edges, with BoltzTraP2's limit on the Fermi function's argument (fd._FD_XMAX) set to 60. For the second set, our script finds the mean squared velocity at each energy in bins of 0.005 meV, on up to eight randomly shifted k-meshes.", "BoltzTraP2 interpolated the bands from 594 k-points that symmetry leaves distinct, and misses further points near the edges by about 1 meV. The crystal's lattice planes lie up to 15.1 Å apart, so each k-point near a band edge was put on a line of 16 across the zone, at right angles to those planes. As a check, the sums were repeated with lines of half as many, and with a Fourier series that is smoother from one line to the next, each time with other random shifts. That changes the given tables of Seebeck coefficients and conductivities by 4% or less, with a coefficient's size taken as at least 86 μV/K and at most 500."]}, "run_times": {"this_property": ["r²SCAN+SOC single point with band energies, 3 runs (24 atoms, 18 k-points): from 98 s (bands at 24 k-points) to 5.0 min (bands at 115 k-points) on 16 vCPUs (Intel Xeon), summing to 8.5 min.", "r²SCAN+SOC single point with band energies, 2 runs (24 atoms, 18 k-points, bands at 220 k-points): 7.0 to 7.5 min each on 16 vCPUs (Intel Xeon).", "BoltzTraP2, band interpolation and Boltzmann transport, 3 runs (24 atoms, 36 bands): from 25 s (317 irreducible k-points) to 44 s (594 irreducible k-points) on 4 vCPUs (AMD EPYC), summing to 1.9 min.", "Together these used 6.2 vCPU-hours."]}}